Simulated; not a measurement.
{"formula": "ReIr2", "space_group": "Cmcm", "property": "Bader charges", "method": {"name": "r²SCAN, with Bader's analysis of the density", "program": "our DFT code", "known_error": "In our tests on over 100 crystals, our DFT code's and VASP's mean charges of an element differed by 0.01 e in the median, and by about 0.3 e at most, in perchlorates, where our DFT code's match a calculation with all the electrons."}, "notes": ["Sites are numbered by element in the order of the structure's list, and are given only where an element's atoms differ by 0.05 e or more.", "A Bader charge is not an oxidation state: in a salt it's usually smaller, and in an alloy it also counts how the atoms share the space.", "Our own script averages the atoms' charges, and gives any maximum of the density on a bond between two like atoms of a non-metal or metalloid to those atoms.", "Electrons between the atoms, as in an electride, count as an atom's unless the density has a maximum there.", "The values leave out spin–orbit coupling."], "values": {"mean_charges_e": {"Re": 0.68, "Ir": -0.34}, "charges_of_unlike_sites_e": {"Ir1": -0.42, "Ir2": -0.26}, "mean_basin_volumes_Å3": {"Re": 13.1, "Ir": 14.8}}, "structure": {"cell": {"a": 2.735, "b": 14.323, "c": 4.366}, "sites": [["Re", "4c", 0, 0.1124, 0.25], ["Ir", "4c", 0, 0.4459, 0.25], ["Ir", "4c", 0, 0.7758, 0.25]], "relaxed_in": "r²SCAN", "starting_structure": "a calculated one from the Alexandria database"}, "ground_state": {"method": "r²SCAN", "program": "our DFT code", "energy_above_hull_meV_per_atom": 0, "magnetic_order": "none"}, "run_times": {"this_property": ["Our DFT code, r²SCAN single point with Bader charges (6 atoms, 1,080 k-points): 41 s on 4 vCPUs (Intel Xeon)."]}}